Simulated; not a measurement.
{"material": "amorphous SiO₂/largely crystalline HfO₂ with an oxide layer of 75% Cs and 25% Ga", "family": "dipole layers between amorphous silica and largely crystalline hafnia", "design": {"dopant": "Ga", "codopant": "Cs", "share": 75}, "added_cations_1e14_per_cm2": {"Cs": 5.44, "Ga": 1.81}, "method": "Learned potentials made this structure. NEP89 quenched the two films, and PET-MAD relaxed them, and then, with every mass set to 25 u, melted the middle of the stack at 5000 K, held it at 3200 K for 4.5 ps, cooled it to 1400 K in 9 ps and then to 100 K, and relaxed it. r²SCAN at 500 eV (PAW, Γ point, dipole correction) then relaxed it for up to 12 steps, towards 0.12 eV/Å. Atoms tagged 0 stayed where the potentials put them, and those tagged 2 moved as one body. The undoped stacks' and crystalline oxides' values were calculated beforehand in the DFT code, with the same PAW files. A threshold shift is the vacuum step of a blank, which is the same stack with a layer of HfO₂, less this stack's.", "check_against_measurements": "This method missed its check: for six elements, differences between mean shifts were 0.32 V off, where 0.25 was allowed and predicting no change gives 0.44. That supports a large change's direction, and not its size. The other quantities are unchecked. No measured shift was compared for Cs. No measured shift was compared for Ga.", "limits": "There is no silicon channel, gate metal or fixed charge, and the layer was put at the interface by hand. The potentials have no explicit long-range electrostatics. PET-MAD's energies favour large dipoles more than r²SCAN's do, so it probably exaggerates differences between layers. The slab's free faces can set its gap. The melt's height is fixed by an assumed volume for each oxide, which the added thickness mostly repeats.", "note": "This is one small glass. Its step scatters from glass to glass by 0.6 to 1.2 V, depending on the layer, so only the mean of many is a prediction. A state's shares are as the DFT code divides it among the atoms, and another division would give other shares.", "zero_of_the_shifts": "The blank only adds HfO₂ to HfO₂, which should shift nothing, yet its vacuum step lies 0.26 ± 0.05 V from that of the stack with no layer, for an unknown cause. So the zero of these shifts is unsure by about that much, and those from the blank were mostly more negative than the measured ones.", "threshold_shift_of_all_cells_V": {"mean": -1.679, "standard_error": 0.126, "cells": 123, "mean_from_the_stack_with_no_layer": -1.419}, "r2SCAN": {"vacuum_step_hafnia_less_silica_eV": -0.521, "slab_gap_eV": 3.007, "highest_filled_state_shares": {"O": 0.95, "Si": 0.04, "Hf": 0.0, "Cs": 0.01, "Ga": 0.0}, "lowest_empty_state_shares": {"O": 0.6, "Si": 0.36, "Hf": 0.0, "Cs": 0.04, "Ga": 0.0}, "threshold_shift_V": -0.445, "largest_force_left_eV_per_angstrom": 0.101, "dopants": {"Cs": {"effective_coordination_number": 6.14, "oxygen_bond_angstrom": 3.1, "share_of_its_oxygens_on_Si": 0.65, "share_of_its_oxygens_on_Hf": 0.35}, "Ga": {"effective_coordination_number": 3.94, "oxygen_bond_angstrom": 1.833, "share_of_its_oxygens_on_Si": 0.29, "share_of_its_oxygens_on_Hf": 0.57}}, "Si_O_Si_bridges": 43, "oxygens_on_one_Si": 9, "O_O_bonds": 0}, "HSE06_on_that_structure": {"vacuum_step_hafnia_less_silica_eV": -0.629, "slab_gap_eV": 3.971}, "structure_from_the_learned_potentials": {"cell_angstrom": [10.5, 10.5, 30.0], "elements": "O Si Si Si O O O Si O O O O O O O Si O O Si Si O O Si O O Si O O Si O Si O Si O Si O O O Si O O O O O Si Si O O O Si O O O O Si O O Si O O O O O Si O Si O Si Si Si O O O O Hf O O O Hf Hf O Hf O Hf Hf O O Hf O O O O Hf O O O O Hf Hf O O O Hf O O Hf O O O O Hf O Hf Hf O O Hf Hf Hf O O O O O O O O O Hf O O Hf Hf Hf Hf O O O O Hf O O O O Cs O Ga O O O Cs Cs Ga O Cs Cs O Cs", "tags": "00010101100101010011101101110001011110000001000010010101011110101100010112121211111222221212111212222222112122211212121121221211112122121122211111111111111111", "positions_angstrom": [[7.743, 0.365, 5.734], [9.655, 6.299, 8.352], [7.18, 1.645, 6.609], [0.502, 6.041, 10.864], [1.966, 5.513, 5.936], [2.789, 3.808, 9.955], [10.245, 7.582, 7.567], [2.243, 9.452, 10.494], [8.44, 0.226, 12.771], [6.762, 8.245, 5.539], [7.498, 1.3, 8.187], [0.663, 6.845, 15.289], [8.402, 5.485, 7.702], [8.729, 8.487, 11.515], [0.429, 5.288, 8.274], [10.204, 8.299, 12.113], [3.124, 0.401, 6.96], [3.268, 7.054, 7.698], [9.717, 7.551, 15.079], [1.976, 3.789, 11.348], [0.489, 4.446, 11.055], [9.973, 4.476, 5.982], [3.548, 6.932, 10.966], [2.606, 4.57, 12.597], [5.882, 6.712, 7.526], [3.737, 5.314, 13.489], [3.47, 8.51, 10.936], [7.351, 10.288, 10.293], [1.796, 0.036, 7.83], [5.55, 1.588, 6.409], [4.544, 6.226, 8.284], [2.036, 6.439, 10.519], [3.195, 3.532, 8.376], [9.687, 6.506, 9.958], [2.23, 7.256, 15.545], [2.533, 7.293, 17.136], [4.987, 4.475, 13.919], [1.057, 1.199, 8.724], [6.973, 10.341, 8.736], [4.412, 6.795, 5.4], [4.245, 4.676, 7.902], [9.366, 8.758, 5.548], [4.045, 2.17, 8.485], [1.62, 2.406, 12.018], [7.913, 9.271, 6.128], [8.308, 4.665, 6.304], [7.144, 5.593, 5.501], [2.264, 9.379, 8.875], [3.044, 6.011, 14.819], [2.872, 6.86, 6.12], [5.365, 10.351, 8.378], [4.648, 6.393, 9.885], [7.734, 9.245, 7.777], [2.582, 0.266, 11.35], [6.051, 6.814, 5.915], [9.493, 0.554, 15.302], [7.751, 3.126, 6.278], [7.574, 9.626, 11.804], [10.029, 8.815, 13.734], [2.934, 0.933, 13.95], [9.453, 8.554, 16.298], [1.903, 3.441, 7.364], [0.478, 0.523, 13.058], [0.908, 4.65, 6.841], [4.119, 6.512, 12.408], [1.985, 0.984, 12.67], [0.64, 10.018, 6.859], [0.274, 8.526, 6.368], [4.538, 0.976, 7.527], [9.68, 0.024, 13.829], [1.712, 7.989, 5.73], [0.788, 8.973, 11.14], [8.749, 7.526, 20.555], [2.045, 5.846, 22.779], [9.856, 2.311, 20.451], [10.018, 2.35, 22.572], [0.712, 5.989, 18.885], [2.046, 9.346, 22.782], [7.105, 0.802, 19.352], [4.65, 5.796, 20.507], [4.916, 10.254, 15.778], [9.97, 5.762, 20.414], [5.93, 5.731, 18.96], [3.512, 9.345, 24.179], [6.176, 0.602, 23.077], [7.292, 2.353, 22.78], [4.764, 5.851, 22.595], [6.176, 7.6, 23.078], [10.368, 1.272, 18.367], [4.807, 0.599, 24.552], [5.562, 9.877, 18.856], [7.622, 4.102, 24.596], [9.755, 9.334, 20.48], [5.957, 4.119, 21.038], [0.601, 3.961, 20.892], [7.289, 9.351, 22.782], [3.037, 1.757, 19.467], [3.512, 2.344, 24.179], [8.769, 2.35, 24.16], [10.061, 7.6, 24.527], [7.62, 0.603, 24.595], [10.017, 5.849, 22.572], [3.511, 5.845, 24.177], [4.764, 9.35, 22.596], [8.649, 4.124, 20.853], [1.733, 0.505, 18.749], [2.364, 7.594, 24.596], [8.551, 0.659, 20.79], [2.364, 4.095, 24.595], [4.807, 7.596, 24.553], [0.932, 0.595, 23.06], [5.842, 2.509, 19.027], [1.785, 7.637, 19.01], [0.932, 4.095, 23.058], [0.383, 9.207, 18.689], [2.363, 0.594, 24.6], [7.262, 4.117, 19.462], [8.769, 5.849, 24.16], [4.456, 2.552, 20.488], [3.536, 4.286, 20.11], [10.062, 4.097, 24.528], [5.652, 0.618, 20.955], [10.059, 0.6, 24.528], [4.807, 4.098, 24.554], [2.58, 8.642, 14.825], [4.765, 2.352, 22.596], [2.827, 9.519, 19.54], [6.676, 8.021, 17.312], [4.562, 9.245, 20.444], [5.973, 7.708, 20.776], [2.046, 2.344, 22.782], [7.296, 7.383, 19.061], [0.931, 7.596, 23.058], [8.768, 9.349, 24.16], [9.358, 10.286, 17.261], [7.291, 5.85, 22.781], [0.734, 7.677, 20.916], [8.339, 2.496, 18.962], [7.622, 7.6, 24.594], [6.176, 4.101, 23.078], [10.017, 9.35, 22.572], [2.17, 0.417, 16.852], [0.659, 0.608, 20.847], [8.309, 9.451, 18.971], [7.266, 5.744, 11.964], [8.458, 5.688, 18.791], [6.022, 9.705, 17.053], [0.101, 6.748, 12.275], [8.618, 6.581, 14.564], [3.475, 7.322, 20.144], [9.559, 2.001, 10.229], [3.843, 3.856, 16.941], [3.115, 10.284, 15.438], [7.434, 0.479, 17.234], [5.797, 1.598, 13.694], [5.842, 7.47, 14.715], [6.292, 9.136, 12.496], [10.009, 4.189, 16.535]]}, "structure_after_r2SCAN": {"cell_angstrom": [10.5, 10.5, 30.0], "elements": "O Si Si Si O O O Si O O O O O O O Si O O Si Si O O Si O O Si O O Si O Si O Si O Si O O O Si O O O O O Si Si O O O Si O O O O Si O O Si O O O O O Si O Si O Si Si Si O O O O Hf O O O Hf Hf O Hf O Hf Hf O O Hf O O O O Hf O O O O Hf Hf O O O Hf O O Hf O O O O Hf O Hf Hf O O Hf Hf Hf O O O O O O O O O Hf O O Hf Hf Hf Hf O O O O Hf O O O O Cs O Ga O O O Cs Cs Ga O Cs Cs O Cs", "tags": "00010101100101010011101101110001011110000001000010010101011110101100010112121211111222221212111212222222112122211212121121221211112122121122211111111111111111", "positions_angstrom": [[7.743, 0.365, 5.734], [9.655, 6.299, 8.352], [7.18, 1.645, 6.609], [0.468, 6.096, 10.857], [1.966, 5.513, 5.936], [2.786, 3.852, 9.942], [10.245, 7.582, 7.567], [2.216, 9.477, 10.49], [8.268, 0.232, 12.734], [6.762, 8.245, 5.539], [7.498, 1.3, 8.187], [0.474, 6.98, 15.244], [8.402, 5.485, 7.702], [8.699, 8.512, 11.453], [0.429, 5.288, 8.274], [10.162, 8.347, 12.077], [3.124, 0.401, 6.96], [3.268, 7.054, 7.698], [9.531, 7.674, 15.003], [1.901, 3.833, 11.293], [0.426, 4.503, 11.003], [9.973, 4.476, 5.982], [3.508, 6.956, 10.939], [2.479, 4.551, 12.602], [5.882, 6.712, 7.526], [3.587, 5.344, 13.485], [3.436, 8.531, 10.95], [7.313, 10.312, 10.285], [1.796, 0.036, 7.83], [5.55, 1.588, 6.409], [4.544, 6.226, 8.284], [2.001, 6.466, 10.484], [3.195, 3.532, 8.376], [9.659, 6.541, 9.942], [2.045, 7.405, 15.418], [2.368, 7.563, 16.992], [4.805, 4.494, 13.98], [1.057, 1.199, 8.724], [6.973, 10.341, 8.736], [4.412, 6.795, 5.4], [4.245, 4.676, 7.902], [9.366, 8.758, 5.548], [4.045, 2.17, 8.485], [1.489, 2.422, 11.845], [7.913, 9.271, 6.128], [8.308, 4.665, 6.304], [7.144, 5.593, 5.501], [2.264, 9.379, 8.875], [2.84, 6.123, 14.733], [2.872, 6.86, 6.12], [5.365, 10.351, 8.378], [4.633, 6.428, 9.875], [7.734, 9.245, 7.777], [2.558, 0.277, 11.363], [6.051, 6.814, 5.915], [9.393, 0.707, 15.171], [7.751, 3.126, 6.278], [7.497, 9.591, 11.764], [9.925, 8.895, 13.675], [2.713, 1.112, 13.909], [9.195, 8.709, 16.167], [1.903, 3.441, 7.364], [0.318, 0.571, 12.889], [0.908, 4.65, 6.841], [4.041, 6.47, 12.367], [1.84, 1.05, 12.585], [0.64, 10.018, 6.859], [0.274, 8.526, 6.368], [4.538, 0.976, 7.527], [9.555, 0.094, 13.734], [1.712, 7.989, 5.73], [0.749, 8.996, 11.092], [8.471, 7.748, 20.372], [1.738, 6.08, 22.568], [9.568, 2.546, 20.24], [9.711, 2.585, 22.362], [0.441, 6.235, 18.672], [1.739, 9.581, 22.571], [6.83, 1.034, 19.15], [4.369, 6.01, 20.285], [4.716, 10.402, 15.557], [9.692, 5.987, 20.194], [5.667, 5.959, 18.757], [3.205, 9.579, 23.968], [5.869, 0.836, 22.866], [6.984, 2.588, 22.569], [4.456, 6.086, 22.384], [5.869, 7.834, 22.867], [10.114, 1.501, 18.167], [4.5, 0.833, 24.341], [5.264, 10.11, 18.636], [7.315, 4.336, 24.385], [9.469, 9.558, 20.292], [5.672, 4.344, 20.822], [0.311, 4.192, 20.67], [6.982, 9.586, 22.572], [2.78, 1.998, 19.218], [3.204, 2.579, 23.968], [8.461, 2.585, 23.949], [9.754, 7.835, 24.316], [7.313, 0.838, 24.384], [9.71, 6.084, 22.361], [3.204, 6.08, 23.966], [4.456, 9.585, 22.385], [8.354, 4.352, 20.647], [1.465, 0.721, 18.597], [2.056, 7.829, 24.385], [8.266, 0.895, 20.588], [2.057, 4.33, 24.384], [4.5, 7.831, 24.342], [0.625, 0.83, 22.849], [5.564, 2.736, 18.811], [1.518, 7.869, 18.829], [0.625, 4.33, 22.847], [0.099, 9.434, 18.496], [2.056, 0.829, 24.389], [6.987, 4.346, 19.25], [8.461, 6.084, 23.949], [4.182, 2.784, 20.275], [3.252, 4.507, 19.899], [9.755, 4.331, 24.317], [5.375, 0.852, 20.741], [9.752, 0.834, 24.317], [4.5, 4.333, 24.343], [2.367, 8.763, 14.62], [4.457, 2.586, 22.386], [2.504, 9.759, 19.475], [6.446, 8.236, 17.142], [4.292, 9.473, 20.239], [5.696, 7.935, 20.58], [1.739, 2.578, 22.571], [7.031, 7.595, 18.89], [0.624, 7.831, 22.847], [8.46, 9.584, 23.949], [9.128, 10.47, 17.109], [6.984, 6.085, 22.57], [0.452, 7.905, 20.71], [8.062, 2.72, 18.753], [7.315, 7.834, 24.383], [5.869, 4.335, 22.867], [9.71, 9.584, 22.362], [1.952, 0.522, 16.715], [0.372, 0.843, 20.644], [8.023, 9.672, 18.801], [7.171, 5.809, 11.946], [8.202, 5.91, 18.59], [5.808, 9.91, 16.865], [0.08, 6.803, 12.267], [8.468, 6.68, 14.455], [3.227, 7.549, 19.893], [9.545, 2.026, 10.146], [3.55, 3.652, 16.677], [2.907, 10.377, 15.32], [7.202, 0.689, 17.032], [5.579, 1.652, 13.396], [5.651, 7.511, 14.67], [6.21, 9.01, 12.376], [9.785, 4.342, 16.344]]}, "run_times": ["melt and quench of 2 cells with the learned potential PET-MAD, 64 runs (158 atoms): 3,193 to 6,081 s each on 4 vCPUs (AMD EPYC).", "r²SCAN relaxation, 125 runs (158 atoms): 126 to 1,366 s each on 16 vCPUs (AMD EPYC, Intel Xeon).", "HSE06 single point, 4 runs (158 atoms): 643 to 978 s each on 16 vCPUs (AMD EPYC, Intel Xeon)."]}